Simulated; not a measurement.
{"formula": "Nd2Zn5Sn", "space_group": "Cmcm", "property": "plasma frequency and Fermi velocity", "method": {"name": "r²SCAN", "program": "Our DFT code and BoltzTraP2 26.3.1", "known_error": "In our tests on 28 metals, its plasma frequencies missed the measured ones by 13% in the median and were mostly too high, most of all in the magnets Fe and FeSn, at 1.7 and 2.6 times the measured."}, "notes": ["BoltzTraP2 interpolated the bands from 770 irreducible k-points. The sums over the Fermi surface are at 300 K, without spin–orbit coupling. The plasma frequency is Drude's, unscreened. All electrons are taken to have one mean free path λ, which isn't calculated. Correlations that make electrons heavier are left out.", "The remaining notes are on the crystal's structure and ground state.", "Nd is calculated as trivalent, with its 4f electrons held in the core, so their moment and levels are left out. Its PAW file is pslibrary's, regenerated with an added f projector that was set by agreement with VASP.", "The ground state's values with spin–orbit coupling are our DFT code's without it, plus the changes that VASP finds in r²SCAN, since our DFT code can't add it with our PAW files that hold 4f electrons in the core."], "structure": {"cell": {"a": 4.43, "b": 16.484, "c": 9.015}, "sites": [["Nd", "4a", 0, 0, 0], ["Nd", "4c", 0, 0.2053, 0.25], ["Zn", "4c", 0, 0.3943, 0.25], ["Zn", "8f", 0, 0.1855, 0.6092], ["Zn", "8f", 0, 0.3433, 0.5154], ["Sn", "4c", 0, 0.5549, 0.25]], "relaxed_in": "r²SCAN", "starting_structure": "a measured one from the Crystallography Open Database"}, "values": {"plasma_frequency_eV": 2.99, "rms_fermi_velocity_1e5_m_per_s": 4.19, "resistivity_times_mean_free_path_1e-16_ohm_m2": 26.0, "lowest_plasma_frequency_eV": 1.87, "highest_plasma_frequency_eV": 3.94, "resistivity_times_mean_free_path_along_best_axis_1e-16_ohm_m2": 15.1, "resistivity_times_mean_free_path_along_worst_axis_1e-16_ohm_m2": 62.6}, "ground_state": {"method": "r²SCAN", "program": "our DFT code", "energy_above_hull_meV_per_atom": 0, "magnetic_order_without_4f_moments": "none"}, "notes_on_the_results": {"notes": ["The plasma frequency is 3.94 eV along a, 2.78 along c and 1.87 along b, with a root mean square of 2.99. On their own k-mesh, these sums have 0.40 states per eV and atom at the Fermi level.", "The resistivity times λ is 15.1 × 10⁻¹⁶ Ω m² along a, 29.9 along c and 62.6 along b, with a harmonic mean of 26.0."]}, "run_times": {"this_property": ["Our DFT code, r²SCAN single point with band energies, 7 runs (16 atoms, 160 k-points): from 18 s (bands at 64 k-points) to 59 s (bands at 770 k-points) on 16 vCPUs (AMD EPYC), summing to 4.5 min.", "BoltzTraP2, band interpolation and Boltzmann transport, 4 runs (16 atoms): from 3 s (6 bands, 64 irreducible k-points) to 8 s (7 bands, 770 irreducible k-points) on 4 vCPUs, summing to 17 s.", "Together these used 73 vCPU-minutes."]}}